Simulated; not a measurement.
{"film": "amorphous In–Zn oxide (In:Zn = 2:1)", "defect": "one added H", "series": "Added H atoms in amorphous In–Zn oxide (In:Zn = 2:1), from site to site", "method": "Plane-wave PAW DFT in our DFT code, at the one k-point (¼, ¼, ¼) and at the film's own fixed lattice. r²SCAN found the structures, with the middle of a smooth cutoff at 330 eV in the searches and then at 540 eV. HSE06, DD-PBE0 and HISS are single points at those structures, at 510 eV. DD-PBE0 has 1/ε∞ = 0.246 of exact exchange, by the film's calculated ε∞, and HISS is a double range-separated hybrid. An even number of electrons was relaxed without spin, and then tested for a lower magnetic state in r²SCAN, but in the hybrids only at saddles with a narrow gap. \"HSE06, relaxed\" is no single point, but has each structure converged again in HSE06. At each charge DFT relaxed starting structures about the site, and for a full shell that stayed there a learned potential proposed more. The lowest form at the site was taken, which needn't be the lowest in the cell. Where hops were searched, it then settled, step by step, into any lower minimum that it reaches with its electrons kept, either over less than 0.2 eV or, if that minimum is no hop away, by a way no higher than its lowest hop. Values are for the settled form unless they say otherwise. H was searched throughout one sphere, of radius 3.5 Å about an O, so its forms lie at different places. At +1 it's a hydroxyl. At −1 it was searched as H⁻ on metal, and separately as a hydroxyl beside two electrons that metals trap within 4.2 Å of the H, and a level takes the lower of those in each method unless it says otherwise. That second search mostly began by drawing two metals together as the O between them made way. It had no learned potential, hops or settling, so how fast its form arises is unknown, and charge 0 wasn't started from it. A hop moves an O or H by over 1.5 Å to another site, or changes what an H is bonded to. It keeps any trapped electrons at every minimum and saddle on its way, and in r²SCAN has a barrier back of at least 0.15 eV. Its barrier is r²SCAN's highest saddle over the start, with no zero-point energy or correction for images. Where it has several, those within 0.1 eV of that one were tested too, and some lower ones, as where its prefactor is large. Its rate adds the waiting time over any of them that lengthens the wait by a quarter or more in some method. An untested one may still be the slowest. A rate is along that one way, and counts no time in any minimum but the start. A hop's end may fall further. A single hop may be undone, so these aren't the activation energies of diffusion. Climbing-image nudged elastic bands (NEBs) ran towards the likeliest neighbouring minima. A saddle was sought at each hump, and any that converged was relaxed down both sides, until saddles, or NEBs with no hump, joined the two ends, or a few rounds had run. The lowest hops found are given, with each sort of end in turn. Rates are from harmonic transition-state theory with quantum modes and no thermal expansion, times Skodje and Truhlar's tunnelling factor for a parabolic barrier. A prefactor is one saddle's rate divided by exp(−barrier/kT), so it includes the zero-point energy, which the barrier leaves out. Every method's rate has r²SCAN's prefactor, in which any other mode within 15 cm⁻¹ of zero counts as 15. The modes are the whole cell's, at the lower cutoff. Structures and charges are r²SCAN's. In, Ga and Zn count as bonded to O within 2.65, 2.35 and 2.5 Å, and to H within 2.45, 2.2 and 2.25. A bond to O is broken or made if it passes that by 0.15 Å on both sides. Coordinates are in Å from the O, the vacant site, the H or the middle of two H.", "film's_making": "The film is modelled by 8 cubic, periodic and stoichiometric cells of 168 atoms, with no surface and no hydrogen of their own. A learned potential cooled each from a melt, at 30 K/ps from 1,900 to 700 K, at no pressure. Most compositions were cooled more slowly, but those like this one then tend to crystallise. r²SCAN relaxed the cells to zero pressure, though a cube keeps a shear stress of about 1 GPa, and aged them: it put a vacancy (neutral, and +2) or a proton at each O, or a hydride beside each metal atom, relaxed, undid that and relaxed again, and kept any form that was over 0.04 eV lower with no O–O or metal–metal bond. A wider search can still find lower ones. A sputtered or ALD film isn't made so, and its structure may differ.", "known_errors": "At 34 sites r²SCAN's search was repeated with twice the effort and another seed. Of their 50 lowest barriers, 37 stayed within 0.05 eV. The rest moved by a median of 24%, and three several-fold, mostly as the defect began in another form. At the full cutoff and with opposite finite differences, 12 hops' r²SCAN prefactors moved by 0.08 of a decade (root mean square; 20%), but the harmonic approximation itself wasn't tested. Converged again in cells eight times as large, in r²SCAN at the lower cutoff, 61 barriers moved by 0.10 eV (root mean square; 12% of their mean), and most where the defect rearranges the film widely. Nine more had saddles whose filled level lay over r²SCAN's conduction edge or within 0.3 eV of it, and at least four of those ionised. Even with their electrons kept at the defect, the nine fell by 25% on average (17% in HSE06 at those structures), and two by over 75%. At the same structures, 31 r²SCAN barriers differed in VASP by 0.05 eV (root mean square; 6%). Against the RPA at the same structures, 36 barriers of defects with H were on average 12% lower in r²SCAN, and 7 to 8% in HSE06 and DD-PBE0, while HISS's scattered by 12%. For 24 of bare vacancies, the root mean square difference was 5% in HSE06 and DD-PBE0, 10% in r²SCAN and 14% in HISS. ", "lab_check": "We found no measurement of single hops in a film, or of H⁻'s, so only H⁺'s long-range diffusion was tested. For H⁺ in crystalline In₂O₃, HSE06's diffusivity at 450 °C was 6 times the measured one, within our bar of 30 times, but its activation energy was 44% (0.21 eV) too high, which misses our bar of 25%. In amorphous InGaZnO₄, HSE06's diffusivity (a geometric mean of eight cells) was off from four measured ones by a factor of 12 (from the logarithms' root mean square), within the bar of 30, being about 12 times too low at 100 °C and 19 times too high at 400. Its activation energy was 54% (0.44 eV) over the slope through those four, which misses the bar of 25%, and the other methods' were 46 to 68% over. The search was widened after the first comparison, in which HSE06 had a factor of 14 and 61%. The four are from one study, by way of a later paper's figure, of films rich in H whose ratio we took to be 1:1:1, and don't lie on one line: deuterium's slope up to 200 °C is 0.89 eV, and H's from 300 °C is 1.29. In crystalline ZnO, where we set no bar as measured slopes disagree, HSE06's diffusivity at 300 °C was about 85 times two measured ones, which traps may lower. Models of films' anneals and transistors' drift that were built on like calculations have missed their tests against measurements.", "cell": {"atoms": "In48 Zn24 O96", "side_Å": 13.01, "film's_density_g/cm³": 6.48}, "site": "cell 7, site 78, an O that was chosen at random, apart from its cell's others", "charges": [{"charge": "+1", "start": {"hydrogen_is": "a hydroxyl", "hydrogen": [{"nearest_O_Å": 0.983, "next_O_Å": 1.97, "between_those_O_Å": 2.95, "nearest_O's_metals": "In at 2.25 Å (6 O), In at 2.29 Å (6 O), In at 2.30 Å (6 O)", "Bader_charge_e": 0.58}]}, "search": "18 relaxations at neighbouring places, 29 NEBs and 34 saddles", "hops": [{"hop": "the proton moves to another O", "saddles_on_the_way": 1, "H_moves_Å": [1.78], "film's_change": {"furthest_move": "O by 0.45 Å", "bonds_broken": "1 In–O"}, "saddle": {"its_unstable_mode_moves_most": "H", "hydrogen": [{"nearest_O_Å": 1.22, "next_O_Å": 1.26, "between_those_O_Å": 2.41, "nearest_O's_metals": "Zn at 2.13 Å (5 O), In at 2.14 Å (6 O), In at 2.19 Å (5 O)", "Bader_charge_e": 0.6}], "atoms_within_3.5_Å_of_the_moving_H_xyz": "H 0.00 0.00 0.00; O -0.44 0.23 1.11; O 0.39 0.37 -1.15; In 0.06 2.11 0.20; In -0.27 -1.42 -2.21; Zn 1.23 -0.07 2.39; O 0.07 -2.69 -0.38; O 2.50 -0.80 0.92; In -2.60 0.09 1.45; Zn 2.08 -2.09 -0.51; O 2.30 2.19 0.87; O -1.93 2.76 -0.26; In -0.64 -2.88 1.67; In 1.93 0.46 -2.82", "imaginary_wavenumber_cm⁻¹": 1177}, "end": {"hydrogen_is": "a hydroxyl", "hydrogen": [{"nearest_O_Å": 0.976, "next_O_Å": 2.22, "between_those_O_Å": 2.78, "nearest_O's_metals": "In at 2.17 Å (6 O), In at 2.21 Å (5 O), Zn at 2.30 Å (5 O)", "Bader_charge_e": 0.59}]}, "end_over_the_start_eV": {"r²SCAN": 0.37, "HSE06": 0.37, "DD-PBE0": 0.37, "HISS": 0.37, "HSE06, relaxed": 0.37}, "barrier_eV": {"r²SCAN": 0.75, "HSE06": 0.75, "DD-PBE0": 0.76, "HISS": 0.83, "HSE06, relaxed": 0.75}, "barrier's_range_across_methods": {"eV": 0.08, "percent_of_their_mean": 11}, "repeats": [{"method": "Exact exchange with RPA correlation in our DFT code, on r²SCAN's orbitals, with a screening cutoff of 200 eV and at the same k-point and structures. The program warns of so coarse a mesh, but in one InGaZnO₄ cell a 2×2×2 one moved a level and two barriers by under 0.01 eV (about 1% of a barrier).", "barrier_eV": 0.82}], "zero-point_change_eV": -0.14, "rates": {"100 °C": {"prefactor_THz": 1700.0, "log10_of_the_rate_per_second": {"r²SCAN": 5.1, "HSE06": 5.1, "DD-PBE0": 5.0, "HISS": 4.0, "HSE06, relaxed": 5.1}, "range_in_decades": 1.1, "H's_rate_over_D's": 6.4}, "250 °C": {"prefactor_THz": 340.0, "log10_of_the_rate_per_second": {"r²SCAN": 7.3, "HSE06": 7.3, "DD-PBE0": 7.2, "HISS": 6.5, "HSE06, relaxed": 7.3}, "range_in_decades": 0.8, "H's_rate_over_D's": 3.4}, "400 °C": {"prefactor_THz": 160.0, "log10_of_the_rate_per_second": {"r²SCAN": 8.6, "HSE06": 8.6, "DD-PBE0": 8.5, "HISS": 8.0, "HSE06, relaxed": 8.6}, "range_in_decades": 0.6, "H's_rate_over_D's": 2.6}}}, {"hop": "the proton moves to another O", "saddles_on_the_way": 1, "at_the_highest": "H turns on its O", "H_moves_Å": [2.98], "film's_change": {"furthest_move": "O by 0.54 Å", "move_over_0.5_Å": "1 O"}, "saddle": {"its_unstable_mode_moves_most": "H", "hydrogen": [{"nearest_O_Å": 0.969, "next_O_Å": 2.42, "between_those_O_Å": 2.9, "nearest_O's_metals": "In at 2.24 Å (6 O), In at 2.34 Å (6 O), In at 2.43 Å (6 O)", "Bader_charge_e": 0.53}], "atoms_within_3.5_Å_of_the_moving_H_xyz": "H 0.00 0.00 0.00; O 0.85 0.27 -0.38; In 0.34 -1.72 -1.51; In 0.64 1.92 1.13; O -0.03 0.40 2.38; O -1.23 1.10 -2.28; Zn -2.37 1.48 -0.68; O 0.63 -2.87 0.38; O -1.38 2.57 0.59; O -1.71 -1.80 -1.65; In -2.10 -0.05 2.34; O -3.12 0.11 0.44; In 2.52 0.27 -2.14; Zn 2.63 -2.26 0.30; O 2.46 -1.90 -1.58", "imaginary_wavenumber_cm⁻¹": 634}, "end": {"hydrogen_is": "a hydroxyl", "hydrogen": [{"nearest_O_Å": 1.056, "next_O_Å": 1.47, "between_those_O_Å": 2.51, "nearest_O's_metals": "In at 2.14 Å (5 O), Zn at 2.18 Å (4 O), Zn at 2.22 Å (5 O), Zn at 2.25 Å (4 O)", "Bader_charge_e": 0.63}]}, "end_over_the_start_eV": {"r²SCAN": 0.0, "HSE06": -0.02, "DD-PBE0": -0.02, "HISS": -0.03, "HSE06, relaxed": -0.01}, "barrier_eV": {"r²SCAN": 0.81, "HSE06": 0.81, "DD-PBE0": 0.82, "HISS": 0.82, "HSE06, relaxed": 0.81}, "barrier's_range_across_methods": {"eV": 0.02, "percent_of_their_mean": 2}, "zero-point_change_eV": -0.05, "rates": {"100 °C": {"prefactor_THz": 140.0, "log10_of_the_rate_per_second": {"r²SCAN": 3.2, "HSE06": 3.2, "DD-PBE0": 3.1, "HISS": 3.0, "HSE06, relaxed": 3.3}, "range_in_decades": 0.2, "H's_rate_over_D's": 1.7}, "250 °C": {"prefactor_THz": 110.0, "log10_of_the_rate_per_second": {"r²SCAN": 6.3, "HSE06": 6.2, "DD-PBE0": 6.2, "HISS": 6.1, "HSE06, relaxed": 6.3}, "range_in_decades": 0.2, "H's_rate_over_D's": 1.5}, "400 °C": {"prefactor_THz": 110.0, "log10_of_the_rate_per_second": {"r²SCAN": 8.0, "HSE06": 7.9, "DD-PBE0": 7.9, "HISS": 7.9, "HSE06, relaxed": 8.0}, "range_in_decades": 0.1, "H's_rate_over_D's": 1.4}}}, {"hop": "the proton moves to another O", "saddles_on_the_way": 1, "H_moves_Å": [1.31], "film's_change": {"furthest_move": "O by 1.31 Å", "move_over_0.5_Å": "3 O", "bonds_broken": "1 In–O and 3 Zn–O", "bonds_made": "2 In–O and 2 Zn–O"}, "saddle": {"its_unstable_mode_moves_most": "H", "hydrogen": [{"nearest_O_Å": 1.215, "next_O_Å": 1.25, "between_those_O_Å": 2.34, "nearest_O's_metals": "Zn at 1.91 Å (4 O), In at 2.22 Å (6 O), In at 2.26 Å (6 O)", "Bader_charge_e": 0.57}], "atoms_within_3.5_Å_of_the_moving_H_xyz": "H 0.00 0.00 0.00; O 0.57 -0.86 -0.65; O -0.92 0.84 -0.05; In 0.55 1.05 -1.79; In -1.66 -1.04 -0.95; Zn 0.62 -2.01 0.88; O 1.00 -0.53 2.23; O 2.05 1.69 -0.40; O -1.36 -2.42 0.81; Zn 2.23 1.00 1.68; O -0.93 -0.16 -2.85; In -1.39 2.25 1.46; O 0.93 2.42 2.17", "imaginary_wavenumber_cm⁻¹": 1160}, "end": {"hydrogen_is": "a hydroxyl", "hydrogen": [{"nearest_O_Å": 0.978, "next_O_Å": 2.06, "between_those_O_Å": 2.64, "nearest_O's_metals": "Zn at 2.02 Å (4 O), In at 2.28 Å (6 O), In at 2.28 Å (6 O)", "Bader_charge_e": 0.58}]}, "end_over_the_start_eV": {"r²SCAN": 0.68, "HSE06": 0.77, "DD-PBE0": 0.77, "HISS": 0.78, "HSE06, relaxed": 0.78}, "barrier_eV": {"r²SCAN": 1.05, "HSE06": 1.06, "DD-PBE0": 1.07, "HISS": 1.11, "HSE06, relaxed": 1.05}, "barrier's_range_across_methods": {"eV": 0.06, "percent_of_their_mean": 5}, "zero-point_change_eV": -0.11, "rates": {"100 °C": {"prefactor_THz": 690.0, "log10_of_the_rate_per_second": {"r²SCAN": 0.6, "HSE06": 0.5, "DD-PBE0": 0.4, "HISS": -0.1, "HSE06, relaxed": 0.6}, "range_in_decades": 0.7, "H's_rate_over_D's": 5.6}, "250 °C": {"prefactor_THz": 180.0, "log10_of_the_rate_per_second": {"r²SCAN": 4.1, "HSE06": 4.0, "DD-PBE0": 3.9, "HISS": 3.6, "HSE06, relaxed": 4.1}, "range_in_decades": 0.5, "H's_rate_over_D's": 3.2}, "400 °C": {"prefactor_THz": 93.0, "log10_of_the_rate_per_second": {"r²SCAN": 6.1, "HSE06": 6.0, "DD-PBE0": 5.9, "HISS": 5.7, "HSE06, relaxed": 6.1}, "range_in_decades": 0.4, "H's_rate_over_D's": 2.4}}}]}, {"charge": "−1", "start": {"hydrogen_is": "H on metal", "hydrogen": [{"nearest_O_Å": 2.344, "its_metals": "In at 1.87 Å (4 O), In at 2.03 Å (5 O)", "Bader_charge_e": -0.44}]}, "search": "22 relaxations at neighbouring places, 12 NEBs and 15 saddles", "ionising": "It can give electrons to the conduction band, as it becomes a hydroxyl. In r²SCAN the lowest such way found has its top 0.31 eV over the start. That is only an upper bound, and has no rate, since the band lies well over its true edge at this k-point. That way is lower than any hop that was found at this charge, so in r²SCAN it would probably ionise first.", "hops": [{"hop": "H moves among the metals", "saddles_on_the_way": 1, "H_moves_Å": [2.46], "film's_change": {"furthest_move": "O by 1.61 Å", "move_over_0.5_Å": "2 O", "bonds_broken": "1 In–O and 1 Zn–O", "bonds_made": "2 In–O and 2 Zn–O"}, "saddle": {"its_unstable_mode_moves_most": "H", "hydrogen": [{"nearest_O_Å": 2.377, "its_metals": "In at 1.98 Å (4 O), Zn at 2.14 Å (4 O), In at 2.30 Å (5 O)", "Bader_charge_e": -0.46}], "atoms_within_3.5_Å_of_the_moving_H_xyz": "H 0.00 0.00 0.00; In 0.42 1.09 1.59; Zn -1.61 1.29 -0.55; In 0.02 -2.23 -0.56; O 1.67 -1.58 0.60; O 0.02 2.21 -1.12; O -1.71 1.25 1.42; In 2.70 0.19 -0.51; O -1.62 -2.11 0.77; O 1.76 0.05 -2.29; O -1.90 0.36 -2.22; O 0.20 -0.54 2.97; O 2.48 1.20 1.35; In -2.09 -0.69 2.27; In 0.03 1.13 -2.99", "imaginary_wavenumber_cm⁻¹": 73}, "end": {"hydrogen_is": "H on metal", "hydrogen": [{"nearest_O_Å": 2.401, "its_metals": "In at 1.80 Å (5 O), In at 2.30 Å (6 O)", "Bader_charge_e": -0.46}]}, "end_over_the_start_eV": {"r²SCAN": 0.14, "HSE06": 0.17, "DD-PBE0": 0.18, "HISS": 0.22, "HSE06, relaxed": 0.17}, "barrier_eV": {"r²SCAN": 0.61, "HSE06": 0.67, "DD-PBE0": 0.67, "HISS": 0.77, "HSE06, relaxed": 0.66}, "barrier's_range_across_methods": {"eV": 0.15, "percent_of_their_mean": 23}, "repeats": [{"method": "Exact exchange with RPA correlation in our DFT code, on r²SCAN's orbitals, with a screening cutoff of 200 eV and at the same k-point and structures. The program warns of so coarse a mesh, but in one InGaZnO₄ cell a 2×2×2 one moved a level and two barriers by under 0.01 eV (about 1% of a barrier).", "barrier_eV": 0.7}], "zero-point_change_eV": -0.06, "rates": {"100 °C": {"prefactor_THz": 71.0, "log10_of_the_rate_per_second": {"r²SCAN": 5.6, "HSE06": 4.8, "DD-PBE0": 4.8, "HISS": 3.5, "HSE06, relaxed": 4.9}, "range_in_decades": 2.1, "H's_rate_over_D's": 1.3}, "250 °C": {"prefactor_THz": 55.0, "log10_of_the_rate_per_second": {"r²SCAN": 7.8, "HSE06": 7.3, "DD-PBE0": 7.3, "HISS": 6.4, "HSE06, relaxed": 7.4}, "range_in_decades": 1.5, "H's_rate_over_D's": 1.2}, "400 °C": {"prefactor_THz": 49.0, "log10_of_the_rate_per_second": {"r²SCAN": 9.1, "HSE06": 8.7, "DD-PBE0": 8.7, "HISS": 8.0, "HSE06, relaxed": 8.7}, "range_in_decades": 1.1, "H's_rate_over_D's": 1.1}}}, {"hop": "from H on metal to a hydroxyl", "saddles_on_the_way": 1, "H_moves_Å": [3.12], "film's_change": {"furthest_move": "O by 0.99 Å", "move_over_0.5_Å": "2 O and 2 Zn", "bonds_broken": "1 In–O and 1 Zn–O", "bonds_made": "1 In–O and 1 Zn–O"}, "saddle": {"its_unstable_mode_moves_most": "H", "hydrogen": [{"nearest_O_Å": 1.699, "its_metals": "In at 1.72 Å (3 O), Zn at 2.07 Å (4 O), In at 2.42 Å (5 O)", "Bader_charge_e": -0.19}], "atoms_within_3.5_Å_of_the_moving_H_xyz": "H 0.00 0.00 0.00; O 1.58 -0.62 -0.04; In -1.65 -0.26 0.41; Zn 1.01 1.43 -1.09; In 0.79 -1.37 -1.83; O -0.33 2.74 -0.93; Zn 2.04 -1.09 1.85; O -1.99 1.46 1.71; O 1.40 0.59 2.66; O -0.55 -2.93 -0.81; O 1.92 0.40 -2.42; O -2.01 0.53 -2.40; O -1.83 -2.04 1.65; O 2.63 1.85 -0.10", "imaginary_wavenumber_cm⁻¹": 295}, "end": {"hydrogen_is": "a hydroxyl", "hydrogen": [{"nearest_O_Å": 0.967, "next_O_Å": 2.21, "between_those_O_Å": 2.71, "nearest_O's_metals": "Zn at 2.06 Å (5 O), In at 2.25 Å (5 O), In at 2.31 Å (7 O)", "Bader_charge_e": 0.55}], "trapped_electrons": {"of_the_highest_filled_level": "In with 3 O has 22% (and gains 0.73 e), In with 5 O has 7% (and gains 0.19 e)", "closest_of_those_metals": "In–In at 2.94 Å, against 3.34 in the perfect film"}}, "end_over_the_start_eV": {"r²SCAN": -0.09, "HSE06": -0.1, "DD-PBE0": -0.09, "HISS": 0.09, "HSE06, relaxed": -0.13}, "barrier_eV": {"r²SCAN": 1.31, "HSE06": 1.35, "DD-PBE0": 1.36, "HISS": 1.5, "HSE06, relaxed": 1.35}, "barrier's_range_across_methods": {"eV": 0.19, "percent_of_their_mean": 14}, "zero-point_change_eV": -0.05, "rates": {"100 °C": {"prefactor_THz": 92.0, "log10_of_the_rate_per_second": {"r²SCAN": -3.8, "HSE06": -4.3, "DD-PBE0": -4.4, "HISS": -6.3, "HSE06, relaxed": -4.3}, "range_in_decades": 2.6, "H's_rate_over_D's": 1.4}, "250 °C": {"prefactor_THz": 80.0, "log10_of_the_rate_per_second": {"r²SCAN": 1.3, "HSE06": 0.9, "DD-PBE0": 0.8, "HISS": -0.6, "HSE06, relaxed": 0.9}, "range_in_decades": 1.8, "H's_rate_over_D's": 1.3}, "400 °C": {"prefactor_THz": 76.0, "log10_of_the_rate_per_second": {"r²SCAN": 4.1, "HSE06": 3.7, "DD-PBE0": 3.7, "HISS": 2.6, "HSE06, relaxed": 3.7}, "range_in_decades": 1.4, "H's_rate_over_D's": 1.3}}, "notes": ["At the end, in r²SCAN, the highest filled level lies over the conduction edge or within 0.3 eV of it, so in a larger cell the band may take its electrons."]}]}], "note_on_the_runs": "A run of rough relaxations has up to four, with the time of all and the steps of the longest.", "run_times": ["rough r²SCAN relaxations of a search, in our DFT code, 7 runs (169 atoms): 301 to 489 s each on 4 vCPUs (AMD EPYC).", "rough r²SCAN relaxations of a search, in our DFT code, 4 runs (169 atoms): 92 to 370 s each on 8 vCPUs (AMD EPYC).", "rough r²SCAN bands, with their saddles and descents, in our DFT code, 41 runs (169 atoms): 131 to 1,231 s each on 8 vCPUs (AMD EPYC).", "r²SCAN saddle search and single point, in our DFT code, 6 runs (169 atoms): 210 to 367 s each on 8 vCPUs (AMD EPYC).", "single points in HSE06, DD-PBE0, HISS, with the search for lower states, in our DFT code, 2 runs (169 atoms): 45 to 46 s each on one H100.", "HSE06 saddle search and single point, in our DFT code, 3 runs (169 atoms): 30 to 33 s each on one H100.", "r²SCAN relaxation and single point, in our DFT code, 5 runs (169 atoms): 206 to 269 s each on 8 vCPUs (AMD EPYC).", "single points in HSE06, DD-PBE0, HISS, with the search for lower states, in our DFT code, 8 runs (169 atoms): 38 to 50 s each on one H200.", "HSE06 relaxation and single point, in our DFT code, 3 runs (169 atoms): 22 to 26 s each on one H100.", "the whole cell's rough r²SCAN force constants, by finite differences, in our DFT code, 4 runs (169 atoms): 172 to 226 s each on one H200.", "HSE06 saddle search and single point, in our DFT code, 2 runs (169 atoms): 28 to 36 s each on one H200.", "HSE06 relaxation and single point, in our DFT code, 2 runs (169 atoms): 24 to 27 s each on one H200.", "single point with r²SCAN, then the RPA, in our DFT code, 4 runs (169 atoms): 89 to 93 s each on one H200.", "the whole cell's rough r²SCAN force constants, by finite differences, in our DFT code, 3 runs (169 atoms): 178 to 220 s each on one H100."]}